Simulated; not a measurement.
{"formula": "CaLaO(BO3)", "space_group": "Pnma", "property": "lattice thermal conductivity", "of": {"temperature_K": 300}, "method": {"name": "the phonons' Boltzmann equation with three-phonon, four-phonon and isotope scattering, and wave-like tunnelling between branches, on forces from r²SCAN", "program": "The DFT code, and phono3py 4.13, with our own scripts for the force constants, the four-phonon rates and the isotopes' scattering", "known_error": "In our test of r²SCAN near 300 K on 7 crystals with such strongly damped phonons, it was typically a factor of 1.4 from the measured value, and mostly too low. Our first tests had four-phonon rates from the quartic constants alone. With this record's method, on r²SCAN's or r²SCAN+rVV10's forces from the DFT code, 68 crystals' conductivities near 300 K lay a median of 12% above their measured values, and missed them by a factor of 1.3 on average. Most of those have no molecular ion."}, "notes": ["The crystal is taken as perfectly ordered, and any mixing of its elements on one kind of site, as in a solid solution, would usually lower the conductivity, and greatly if their masses differ widely.", "The conductivity is a mean over directions, for the perfect lattice as it is at 0 K, whether or not that survives to this temperature.", "The force constants were fitted to the forces in 50 randomly displaced supercells, with Born charges found by perturbation theory with r²SCAN.", "The strongest bonds set the cubic forces' share, which says little of a loosely held atom.", "The carriers' medians are weighted by the heat that each mode carries, and that of the free path needn't be the product of the other two. These medians follow whichever modes still carry the heat, so more scattering can raise them.", "The carriers' speed along a direction is only its part that way, and the figures that name no direction are of the mean.", "Branches are counted from the lowest at each wavevector.", "The phonons' mesh has 165 wavevectors, and a listed mode's share of the heat is that of all its equivalent wavevectors together. The modes nearest Γ also stand for the longer waves that the mesh misses, so their shares, and those of the lowest frequencies, depend on the mesh. The four-phonon rates are sampled at random, so the lifetime and share of a mode that is scattered mostly that way can be far off.", "Tunnelling between branches is in the conductivity, and is left out of the shares of the heat and of the medians.", "Wavevectors q are in the reciprocal axes of the conventional cell.", "The remaining notes are on the crystal's structure and ground state.", "The gap in r²SCAN is typically 20 to 30% too narrow, by our tests."], "caution": "Some of these results are doubtful; see the notes after them.", "values": {"conductivity_W_per_m_K": 1.9, "conductivity_by_axis_W_per_m_K": {"a": 1.3, "b": 2.7, "c": 1.6}, "isotopically_pure_conductivity_W_per_m_K": 1.9, "conductivity_in_100_nm_grains_W_per_m_K": 1.5, "conductivity_by_axis_within_one_100_nm_grain_W_per_m_K": {"a": 1.1, "b": 2.3, "c": 1.2}, "frequency_below_which_heat_is_carried_in_100_nm_grains_cm-1": {"50%": 72, "90%": 342}, "percent_of_heat_by_the_lowest_three_branches_in_100_nm_grains": 49, "lattice_thermal_diffusivity_mm2_per_s": 0.9, "isochoric_heat_capacity_MJ_per_m3_K": 2.07, "heat_carriers": {"median_free_path_nm": 9.3, "median_speed_km_per_s": 2.4, "median_lifetime_ps": 3.1, "percent_of_heat_capacity_that_carries_half_the_heat": 1.0}, "heat_carriers_along_the_best_direction": {"median_speed_km_per_s": 2.2, "median_lifetime_ps": 2.2, "percent_of_heat_capacity_that_carries_half_the_heat": 1.5}, "heat_carriers_along_the_worst_direction": {"median_speed_km_per_s": 2.2, "median_lifetime_ps": 3.9, "percent_of_heat_capacity_that_carries_half_the_heat": 0.26}, "frequency_below_which_heat_is_carried_cm-1": {"50%": 56, "90%": 255}, "percent_of_heat_by_frequency_cm-1": {"0 to 50": 45, "50 to 100": 28, "100 to 150": 9, "150 to 200": 6, "200 to 250": 2, "250 to 300": 1, "300 to 350": 1, "350 to 400": 3, "over 400": 5}, "percent_of_heat_by_branch": {"1": 29, "2": 16, "3": 13, "4": 3, "5": 4, "6": 3, "7 to 84": 31}, "modes_that_carry_the_most_heat": [{"branch": 1, "at": "q = (0, 0, 1/5)", "equivalent_wavevectors": 2, "frequency_cm-1": 16, "speed_km_per_s": 2.3, "lifetime_ps": 100, "percent_of_heat": 5.7}, {"branch": 1, "at": "q = (0, 1/11, 0)", "equivalent_wavevectors": 2, "frequency_cm-1": 19, "speed_km_per_s": 2.4, "lifetime_ps": 65, "percent_of_heat": 5.3}, {"branch": 3, "at": "q = (0, 0, 1/5)", "equivalent_wavevectors": 2, "frequency_cm-1": 43, "speed_km_per_s": 6.0, "lifetime_ps": 12, "percent_of_heat": 4.7}, {"branch": 3, "at": "q = (0, 1/11, 1/5)", "equivalent_wavevectors": 4, "frequency_cm-1": 57, "speed_km_per_s": 5.2, "lifetime_ps": 4.9, "percent_of_heat": 3.0}, {"branch": 1, "at": "q = (1/3, 0, 0)", "equivalent_wavevectors": 2, "frequency_cm-1": 29, "speed_km_per_s": 2.6, "lifetime_ps": 21, "percent_of_heat": 2.8}, {"branch": 2, "at": "q = (1/3, 1/11, 0)", "equivalent_wavevectors": 4, "frequency_cm-1": 41, "speed_km_per_s": 2.9, "lifetime_ps": 11, "percent_of_heat": 2.7}, {"branch": 2, "at": "q = (0, 1/11, 0)", "equivalent_wavevectors": 2, "frequency_cm-1": 23, "speed_km_per_s": 3.0, "lifetime_ps": 20, "percent_of_heat": 2.6}, {"branch": 1, "at": "q = (1/3, 0, 1/5)", "equivalent_wavevectors": 4, "frequency_cm-1": 32, "speed_km_per_s": 2.3, "lifetime_ps": 16, "percent_of_heat": 2.4}], "heat_capacity_weighted_anharmonic_linewidth_percent_of_frequency": 4.9, "that_linewidth_without_four_phonon_scattering_percent": 2.7, "cubic_forces_at_classical_thermal_displacements_percent_of_harmonic": 14, "four_phonon_percent_of_heat_carrying_phonons_scattering": 34, "tunnelling_percent_of_conductivity": 17}, "structure": {"cell": {"a": 10.615, "b": 3.788, "c": 10.026}, "sites": [["Ca", "4c", 0.0764, 0.25, 0.1904], ["La", "4c", 0.1293, 0.25, 0.5802], ["B", "4c", 0.1875, 0.25, 0.872], ["O", "4c", 0.0621, 0.25, 0.8327], ["O", "4c", 0.2179, 0.25, 0.0065], ["O", "4c", 0.2813, 0.25, 0.7746], ["O", "4c", 0.4938, 0.25, 0.1072]], "relaxed_in": "r²SCAN", "starting_structure": "a guess, made by putting other elements into another crystal's structure, and relaxing or resizing it with learned potentials"}, "ground_state": {"method": "r²SCAN", "program": "dft", "energy_above_hull_meV_per_atom": 29, "magnetic_order": "none"}, "notes_on_the_results": {"notes": ["The isotopes' scattering is by Tamura's formula, with each atom's density of modes from our own sum over 11,904 wavevectors, in place of phono3py's widths.", "The four-phonon rates are our own sum of the golden rule. Beside the quartic constants, their amplitude has the cubic ones in second order, which cancel much of the quartic term where stiff bonds swing. Here four-phonon scattering still gives much of the mean linewidth. Small errors in the fitted constants can spoil that cancellation, so the linewidth may be too high, and the conductivity too low.", "Resonances, which the three-phonon rates already count, are subtracted from the four-phonon ones, and a rate that then falls below zero is set to zero.", "The conductivity along a may not be converged, since the mesh of phonons has no more wavevectors along a than the coarser one that checks it.", "The conductivity would be 56% higher without four-phonon scattering, and unchanged in the relaxation-time approximation.", "Our own correction for the longest sound waves, which phono3py's mesh samples poorly, gives 13% of the conductivity.", "The grains' walls are taken to scatter every phonon. The conductivity in grains includes 0.31 W/(m K) of tunnelling, which was calculated again with the walls' scattering added to the modes' widths. The values by axis within one grain include tunnelling.", "Tunnelling isn't calculated again for the mean values without four-phonon scattering and with one isotope of each element, but is held at 0.31 W/(m K).", "By the fitted force constants, the lowest optical mode at Γ is 60 cm⁻¹, moving the atoms mostly along b, with 79% of its kinetic energy on La and 16% on O; and the lowest mode of the waves that double the cell, at q = (0, 0, 1/2), is 38 cm⁻¹, moving the atoms mostly along b, with 61% of its kinetic energy on La, 24% on O and 12% on Ca. Under 40 cm⁻¹ the fit can be off by tens of cm⁻¹, and can hide a weak instability. A mode can be low because its atoms are heavy, so these shares needn't show which atom is held most loosely.", "At 300 K its phonons are strongly damped. Heat then also shifts their frequencies, which is left out, and can change the value by a third or more.", "A separate calculation of its harmonic spectrum, by frozen waves, found no imaginary mode at its own wavevectors."]}, "run_times": {"this_property": ["Drawing of randomly displaced supercells: 1 s on 4 vCPUs (AMD EPYC).", "r²SCAN single point, 54 runs: from 10 s (140 atoms, 1 k-point) to 59 s (140 atoms, 2×2×2 k-mesh) on 16 vCPUs (AMD EPYC), summing to 19 min.", "r²SCAN DFPT permittivity and Born charges with their ground state (28 atoms, 24 k-points, further k-points of its own for the field's response): 16 s on 16 vCPUs (AMD EPYC).", "phono3py and our own script, phonon Boltzmann transport with three-phonon scattering and randomly sampled four-phonon processes, after a fit of force constants to given forces (28 atoms, 165 three-phonon q-points): 12 min on 16 vCPUs (AMD EPYC).", "Together these used 8.2 vCPU-hours."]}}